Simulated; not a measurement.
{"formula": "Lu2Sn2O7", "space_group": "Fd-3m", "property": "effective masses", "method": {"name": "r²SCAN without spin–orbit coupling or phonons, as the bare bands' conductivity masses, averaged over each edge's carriers at 300 K", "program": "The DFT code and BoltzTraP2 26.3.1", "known_error": "In our tests against HSE06 with spin–orbit coupling, r²SCAN's mean masses were 8% off for the electrons of 12 semiconductors and 13% off for the holes of nine, which were mostly too light."}, "notes": ["The distance to the next band is the least at one k-point, among the states within 0.1 eV of the edge.", "r²SCAN puts lutetium's filled 4f level too high, so it may form the valence top here or mix into it, where a real crystal's doesn't.", "The remaining notes are on the crystal's structure and ground state.", "The gap in r²SCAN is typically 20 to 30% too narrow, by our tests."], "structure": {"origin_choice": 2, "cell": {"a": 10.3}, "sites": [["Lu", "16c", 0, 0, 0], ["Sn", "16d", 0.5, 0.5, 0.5], ["O", "8a", 0.125, 0.125, 0.125], ["O", "48f", 0.4098, 0.125, 0.125]], "relaxed_in": "r²SCAN", "starting_structure": "a calculated one from the Materials Project"}, "values": {"electron_mass_mₑ": 0.34, "electron_density_of_states_mass_mₑ": 0.34, "effective_density_of_conduction_states_at_300_K_per_cm3": 4.9e+18, "conduction_bottom_at": "Γ", "distance_to_the_next_conduction_band_eV": 1.97, "hole_mass_mₑ": 1.9, "hole_density_of_states_mass_mₑ": 4.8, "effective_density_of_valence_states_at_300_K_per_cm3": 2.6e+20, "valence_top_at": "Γ", "distance_to_the_next_valence_band_eV": 0.0}, "ground_state": {"method": "r²SCAN", "program": "dft", "energy_above_hull_meV_per_atom": 0, "magnetic_order": "none"}, "notes_on_the_results": {"notes": ["Three bands meet at the valence top."]}, "run_times": {"this_property": ["r²SCAN single point with band energies (22 atoms, 4×4×4 k-mesh, bands at 16 k-points): 10 s on 4 vCPUs (AMD EPYC).", "r²SCAN single point with band energies, 5 runs (22 atoms, 4×4×4 k-mesh): from 10 s (bands at 40 k-points) to 43 s (bands at 320 k-points) on 16 vCPUs, summing to 2.1 min.", "BoltzTraP2, band interpolation and Boltzmann transport (22 atoms, 7 bands, 271 irreducible k-points): 9 s on 4 vCPUs (Intel Xeon).", "Together these used 35 vCPU-minutes."]}}